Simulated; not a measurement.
{"formula": "K2NbCl6", "space_group": "P4/mnc", "property": "effective masses", "method": {"name": "r²SCAN+rVV10 without spin–orbit coupling or phonons, as the bare bands' conductivity masses, averaged over each edge's carriers at 300 K", "program": "The DFT code and BoltzTraP2 26.3.1", "known_error": "We have no test on magnets or on bands as narrow as its electrons', whose masses depend strongly on the functional, and whose real carriers often hop as small polarons."}, "notes": ["A carrier's mass is the harmonic mean over directions.", "The distance to the next band is the least at one k-point, among the states within 0.1 eV of the edge.", "The masses are averaged over magnetic domains.", "A density-of-states mass is that of one band with both spins which would hold as many carriers.", "The moments are held in their order, which a real crystal may have lost at 300 K. Another order, even of nearly the same energy, can halve or double a heavy mass.", "The remaining notes are on the crystal's structure and ground state.", "Without a U, the gap in r²SCAN+rVV10 of a compound with moments on an open d shell can be several times too narrow.", "r²SCAN+rVV10 can choose the wrong magnetic order, or give one to a crystal that really has none."], "caution": "Some of these results are doubtful; see the notes after them.", "structure": {"cell": {"a": 6.758, "c": 10.37}, "sites": [["K", "4d", 0, 0.5, 0.25], ["Nb", "2a", 0, 0, 0], ["Cl", "4e", 0, 0, 0.2363], ["Cl", "8h", 0.1974, 0.2962, 0]], "relaxed_in": "r²SCAN+rVV10", "starting_structure": "a calculated one from the Materials Project"}, "values": {"electron_mass_mₑ": 3.0, "electron_masses_by_direction_mₑ": {"in the ab plane": 3.4, "along c": 2.5}, "electron_density_of_states_mass_mₑ": 2.2, "effective_density_of_conduction_states_at_300_K_per_cm3": 8e+19, "conduction_bottom_at": "Γ", "distance_to_the_next_conduction_band_of_its_spin_eV": 0.0, "distance_to_the_conduction_bottom_of_the_other_spin_eV": 0.44, "hole_mass_mₑ": 2.7, "hole_masses_by_direction_mₑ": {"in the ab plane": 3.6, "along c": 1.9}, "hole_density_of_states_mass_mₑ": 1.8, "effective_density_of_valence_states_at_300_K_per_cm3": 6e+19, "valence_top_at": "Γ", "distance_to_the_next_valence_band_of_its_spin_eV": 0.15, "distance_to_the_valence_top_of_the_other_spin_eV": 2.58}, "ground_state": {"method": "r²SCAN+rVV10", "program": "dft", "energy_above_hull_meV_per_atom": 0, "magnetic_order": "ferromagnetic", "kind_of_order_is_decided_in_this_method": false}, "notes_on_the_results": {"notes": ["The gap of these bands, 0.25 eV, is well under HSE06's, 1.40, so their edges may be other states than the real ones, or have other shapes.", "The remaining notes are on the crystal's structure and ground state.", "The magnetic order is undecided, since the lowest states are too close to rank with confidence.", "A distortion to a lower symmetry strains the crystal by up to 0.5% and shifts atoms by up to 0.01 Å, which is averaged out in the structure that is given."]}, "run_times": {"this_property": ["r²SCAN+rVV10 single point with band energies, 6 runs (18 atoms, 90 k-points, spin-polarised): from 24 s (bands at 30 k-points) to 74 s (bands at 320 k-points) on 16 vCPUs (AMD EPYC), summing to 4.4 min.", "BoltzTraP2, band interpolation and Boltzmann transport (18 atoms, 8 bands, 415 irreducible k-points): 11 s on 4 vCPUs (AMD EPYC).", "Together these used 72 vCPU-minutes."]}}